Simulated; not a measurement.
{"formula": "NaAsSe2", "space_group": "Pbca", "property": "relaxed structure and ground state", "method": {"name": "B3LYP", "program": "dft", "in_general": "The crystal is relaxed with density functional theory in a plane-wave PAW code, using B3LYP, a hybrid functional that was fitted to molecules, with a fifth of exact exchange, with spin. DFT starts from a learned potential's guess (PET-MAD or PET-OMat) where that lies near the starting structure, and from the starting structure too where the guess goes far. A few collinear magnetic orders are tried wherever a moment survives, and the relaxation keeps the starting symmetry unless such an order lowers it. All this is at 0 K, for perfectly ordered crystals, without zero-point energy, spin–orbit coupling, a Hubbard U or long-range dispersion forces. Here r²SCAN relaxes each crystal first and searches its magnetic orders. B3LYP then relaxes it again on a coarser k-mesh, and its energy is corrected to the usual mesh by the change that r²SCAN shows between the two. In HSE06, where we tested it, that leaves an error of about 2 meV per atom in an insulator, and up to 20 in a metal. Where both functionals give a crystal no moments and a gap of over 0.15 eV, and r²SCAN shows that the coarser mesh displaces its structure, that is corrected in the same way."}, "values": {"volume_Å3_per_atom": 29.46, "density_g_per_cm3": 3.61, "formation_energy_eV_per_atom": -0.642, "band_gap_eV": 2.26, "least_direct_gap_eV": 2.26, "magnetic_order": "none"}, "structure": {"cell": {"a": 6.005, "b": 25.51, "c": 12.308}, "sites": [["Na", "8c", 0.2517, 0.2528, 0.1261], ["Na", "8c", 0.24, 0.4976, 0.6261], ["As", "8c", 0.2165, 0.6054, 0.8541], ["As", "8c", 0.2807, 0.1446, 0.354], ["Se", "8c", 0.189, 0.1276, 0.1599], ["Se", "8c", 0.2548, 0.2357, 0.3739], ["Se", "8c", 0.1914, 0.1224, 0.6599], ["Se", "8c", 0.2402, 0.5141, 0.874]], "relaxed_in": "B3LYP", "starting_structure": "a measured one from the Crystallography Open Database", "before_relaxation": {"space_group": "Pbca", "cell": {"a": 5.83, "b": 24.27, "c": 11.82}, "sites": [["Na", "8c", 0.199, 0.2481, 0.1247], ["Na", "8c", 0.2401, 0.5007, 0.6266], ["As", "8c", 0.2122, 0.6122, 0.8565], ["As", "8c", 0.2252, 0.1385, 0.3559], ["Se", "8c", 0.1426, 0.1219, 0.1553], ["Se", "8c", 0.2031, 0.2331, 0.3734], ["Se", "8c", 0.2068, 0.1284, 0.6553], ["Se", "8c", 0.2405, 0.5182, 0.8761]]}}, "measured": ["Measured at an unlisted temperature: a = 5.830 Å, b = 24.270 Å and c = 11.820 Å (Eisenmann and Schäfer, Zeitschrift für anorganische und allgemeine Chemie 456, 87, 1979; COD 1527333). The relaxed volume is 12.7% larger. In the measured cell, the relaxed fractional coordinates put the farthest atom 0.36 Å from its measured place."], "notes_on_the_results": {"notes": ["Relaxed NaAsSe₂: space group Pbca, 64 atoms in the primitive cell, 29.46 Å³ per atom, 3.61 g/cm³", "Neighbours: Na1 and Na2 have 6 Se at 3.02 to 3.24 Å [NaSe₆ octahedron, angles 75 to 105°]. As1 and As2 have 3 Se at 2.34 to 2.50 Å [AsSe₃ trigonal pyramid]. Se1 and Se3 have 2 As at 2.49 to 2.50 Å (105° apart) and 2 Na at 3.23 to 3.24 Å. Se2 and Se4 have 1 As at 2.34 Å and 4 Na at 3.02 to 3.12 Å.", "Formation energy: −0.642 eV per atom, from bcc Na (space group Im-3m), grey As (space group R-3m) and trigonal Se (space group P3_121).", "Magnetism: no moments.", "r²SCAN had relaxed the crystal to 26.84 Å³ per atom.", "Band gap (B3LYP): 2.26 eV, direct, at Γ. On this structure r²SCAN's gap is 1.43 eV, and direct."]}, "run_times": {"this_calculation": ["The learned potential PET-MAD, first guess at the structure, which DFT may not use (64 atoms): 12 s on 4 vCPUs (Intel Xeon).", "r²SCAN single point, 4 runs (64 atoms): from 58 s (48 k-points) to 3.0 min (30 k-points) on 16 vCPUs, summing to 7.0 min.", "r²SCAN single point, 2 runs (64 atoms, 3 k-points): 23 to 25 s each on 4 vCPUs (AMD EPYC).", "r²SCAN relaxation, 3 runs (64 atoms): from 20 s (3 k-points, 6 steps) to 11 min (48 k-points, 10 steps) on 16 vCPUs, summing to 14 min.", "B3LYP relaxation (64 atoms, 3 k-points, 10 steps): 10 min on 32 vCPUs (Intel Xeon).", "B3LYP single point (64 atoms, 3 k-points): 1.8 min on 32 vCPUs (Intel Xeon).", "r²SCAN single point with band energies, 2 runs (64 atoms, 8 k-points): 27 s (bands at 9 k-points) and 1.9 min (bands at 44 k-points) on 16 vCPUs.", "B3LYP single point with band energies (64 atoms, 4 k-points, bands at 2 k-points): 5.2 min on 32 vCPUs (Intel Xeon).", "Together these used 16 vCPU-hours."]}}